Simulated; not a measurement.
{"formula": "Mg2Co2Sn", "space_group": "P4/mbm", "property": "altermagnetism and spin splitting", "method": {"name": "r²SCAN", "program": "dft", "known_error": "Its classing of a given order agreed with a second analysis for all 137 antiferromagnets in our tests, so it is as sure as the calculated order and structure."}, "notes": ["The values leave out spin–orbit coupling.", "The remaining notes are on the crystal's structure and ground state.", "r²SCAN puts the magnetic metals Cr, Fe and Co too low in energy beside many of their compounds, so one that has been made can seem unstable, most of all where that element is among its competing phases.", "r²SCAN can give a metal moments that are too large, or that the real one lacks, and can choose the wrong order."], "values": {"is_altermagnet": false, "largest_spin_moment_within_a_sphere_μB": 1.51, "best_other_order_less_best_altermagnet_meV_per_magnetic_atom": -58}, "structure": {"cell": {"a": 6.354, "c": 4.215}, "sites": [["Mg", "4g", 0.1657, 0.6657, 0], ["Co", "4h", 0.3776, 0.8776, 0.5], ["Sn", "2b", 0, 0, 0.5]], "relaxed_in": "r²SCAN", "starting_structure": "a calculated one from the Alexandria database"}, "ground_state": {"method": "r²SCAN", "program": "dft", "energy_above_hull_meV_per_atom": 228, "magnetic_order": "antiferromagnetic"}, "notes_on_the_results": {"notes": ["In the calculated order, spins are parallel out to 2.20 Å, and opposed in all of the Co–Co pairs at 3.57 Å and in all at 4.21 Å. The real crystal's pattern can be another.", "It isn't an altermagnet, since a translation takes one spin's atoms to the other's, which makes the two spins' bands the same at every k-point. Of the orders that were searched, the best altermagnet lies 58 meV per Co higher. That compares the best order of each sort on the structure and k-points of the search's rougher runs, and so leaves out what each gains by relaxing."]}}